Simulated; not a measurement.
{"formula": "VRh3Zn2", "space_group": "P4/mmm", "property": "electric field gradients and quadrupole couplings", "method": {"name": "r²SCAN", "program": "dft", "known_error": "In our tests on 74 crystals, none a known magnet or with a U, 83 quadrupole couplings lay typically 10% from the measured ones, but small ones can be far off, and in four salts with nearly degenerate d orbitals Fe's Mössbauer splittings were mostly 1.6 to 3 times too large."}, "notes": ["The gradients are for atoms at rest. Vzz is the tensor's principal value of largest size. A coupling is the size of eQVzz/h, for the isotope's tabulated quadrupole moment Q (Stone, IAEA, INDC(NDS)-0833, 2021). A site's number counts its element's sites in the structure's order.", "The gradients are those of the magnetic state, whose order, uneven filling of the orbitals or slight distortion can give a site a gradient or an asymmetry that the structure's symmetry forbids. Where it makes a site's atoms differ, the largest is given. An NQR line leaves out the hyperfine field of that order, which would split it.", "The remaining notes are on the crystal's structure and ground state.", "r²SCAN can give a metal moments that are too large, or that the real one lacks, and can choose the wrong order."], "caution": "Some of these results are doubtful; see the notes after them.", "values": {"sites": {"V": {"Vzz_1e21_V_per_m2": 2.52, "asymmetry": 0.73, "Vzz_axis": "along c", "isotope": "51V", "quadrupole_coupling_size_MHz": 3.17, "highest_NQR_line_MHz": 0.641}, "Rh1": {"Vzz_1e21_V_per_m2": -2.11, "asymmetry": 0.19}, "Rh2": {"Vzz_1e21_V_per_m2": -4.61, "asymmetry": 0.75}, "Zn": {"Vzz_1e21_V_per_m2": -0.15, "asymmetry": 0.25, "isotope": "67Zn", "quadrupole_coupling_size_MHz": 0.456, "highest_NQR_line_MHz": 0.135}}}, "structure": {"cell": {"a": 3.016, "c": 8.851}, "sites": [["V", "1a", 0, 0, 0], ["Rh", "1d", 0.5, 0.5, 0.5], ["Rh", "2h", 0.5, 0.5, 0.162], ["Zn", "2g", 0, 0, 0.3375]], "relaxed_in": "r²SCAN", "starting_structure": "a calculated one from the Alexandria database"}, "ground_state": {"method": "r²SCAN", "program": "dft", "energy_above_hull_meV_per_atom": 38, "magnetic_order": "antiferromagnetic", "kind_of_order_is_decided_in_this_method": false}, "notes_on_the_results": {"notes": ["By Löwdin's projections, V's d orbitals hold 3.76 electrons, and dxy + dx²−y² − (dxz + dyz)/2 − dz² is +0.14, with z along the axis of Vzz. These counts move charge from anions to cations, so they compare only between sites with like neighbours, and to about 0.03 electron. A positive imbalance makes Vzz more positive, but uneven p orbitals, which aren't counted, often outweigh it.", "At Rh1, Rh2 and Zn, a coarser mesh of k-points may change the gradient by up to a quarter, or by 0.04 × 10²¹ V/m² where it is small.", "The remaining notes are on the crystal's structure and ground state.", "The crystal lies 38 meV per atom above another structure of this formula, one built by analogy with a form of Rh₃Zn₂Si, in space group Cmmm.", "The magnetic order is undecided, since the lowest states are too close to rank with confidence.", "In its magnetic order, a distortion strains the crystal by up to 2.8%, which is averaged out in the structure that is given."]}, "run_times": {"this_property": ["r²SCAN single point with electric field gradients, 2 runs (12 atoms, spin-polarised): 25 s (528 k-points) and 44 s (1,188 k-points) on 16 vCPUs (AMD EPYC).", "r²SCAN single point (12 atoms, 576 k-points, spin-polarised): 36 s on 16 vCPUs (AMD EPYC).", "Together these used 28 vCPU-minutes."]}}